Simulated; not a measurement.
{"material": "amorphous Sb₂Te₃", "nominal_atomic_percent": {"Sb": 40.0, "Te": 60.0}, "how_its_cells_were_made": "A learned potential (a NEP) cooled 6 melts of about 100 atoms (starting temperature 1200 K) at 2.1 to 6.3 K/ps, under 0.3 GPa, and another, PET-MAD, annealed them. VASP, in r²SCAN+rVV10 without spin, then relaxed each glass's atoms and volume at 0 K. The melts were cooled under a load, which was chosen to bring six trial glasses near their measured densities. So fast a quench leaves more disorder than a real glass has, and the composition may really crystallise or unmix.", "remarks": ["Some of these results are doubtful; see the notes after them."], "cell": "Number 4 of 5. One cell's values scatter about the glass's.", "atoms_in_the_cell": {"Sb": 40, "Te": 60}, "structure": {"method": "A learned potential's quench, last relaxed in r²SCAN+rVV10 by our DFT code.", "cubic_cell_side_angstrom": 15.227, "positions_angstrom": {"Sb": [[11.34, 4.78, 2.94], [6.33, 1.22, 12.02], [1.56, 9.57, 11.92], [14.52, 3.19, 3.85], [13.88, 14.06, 3.63], [7.83, 13.65, 6.7], [4.35, 15.2, 2.19], [14.49, 7.22, 12.21], [2.43, 2.76, 1.61], [11.08, 0.79, 1.75], [3.5, 11.63, 1.05], [13.58, 1.54, 12.77], [11.61, 4.25, 7.54], [14.78, 8.53, 4.82], [11.32, 10.17, 10.93], [7.72, 8.87, 6.57], [1.59, 14.98, 8.96], [7.33, 11.21, 10.17], [2.19, 1.06, 13.41], [7.09, 6.89, 8.85], [2.66, 13.29, 5.24], [11.28, 11.99, 1.05], [7.08, 6.82, 1.1], [8.74, 3.26, 15.14], [3.37, 6.79, 2.49], [13.75, 3.94, 9.59], [11.71, 8.14, 7.26], [10.08, 14.53, 10.04], [11.52, 7.58, 14.84], [14.62, 11.4, 8.61], [7.94, 14.28, 14.53], [10.67, 9.57, 3.63], [6.1, 5.3, 12.91], [4.15, 3.95, 5.34], [3.3, 10.42, 5.39], [7.19, 10.39, 13.91], [15.15, 9.4, 0.41], [9.59, 3.95, 11.08], [4.38, 8.7, 11.77], [7.02, 2.34, 7.58]], "Te": [[9.81, 7.25, 5.06], [7.83, 12.12, 1.09], [9.31, 12.28, 11.91], [12.85, 12.57, 10.66], [4.81, 4.29, 2.1], [6.82, 4.91, 6.33], [12.83, 10.49, 5.51], [1.88, 11.69, 9.96], [1.01, 6.47, 10.12], [15.07, 13.85, 7.02], [5.15, 12.91, 3.77], [0.07, 14.51, 12.91], [13.52, 8.62, 9.61], [0.51, 4.82, 1.65], [8.85, 5.79, 13.41], [10.25, 6.28, 8.97], [7.22, 14.56, 9.4], [11.12, 14.17, 14.51], [1.6, 11.48, 14.02], [11.03, 13.62, 3.52], [1.86, 2.0, 4.36], [1.85, 13.94, 1.58], [4.38, 8.04, 8.75], [1.31, 7.24, 14.31], [12.52, 10.05, 13.75], [11.63, 3.57, 0.35], [5.01, 8.79, 14.78], [9.76, 2.22, 8.6], [5.85, 8.03, 3.32], [2.68, 6.34, 5.2], [8.49, 4.62, 2.66], [10.75, 2.27, 4.46], [14.14, 12.37, 1.37], [8.08, 0.8, 1.54], [14.16, 1.1, 1.88], [7.28, 0.82, 5.24], [8.3, 11.03, 4.31], [1.23, 9.29, 6.98], [10.59, 13.84, 7.31], [5.6, 2.84, 14.29], [3.63, 1.24, 10.98], [3.38, 5.93, 11.46], [3.43, 3.65, 8.08], [13.16, 7.54, 1.9], [12.98, 1.32, 5.84], [12.53, 4.84, 12.03], [1.87, 9.73, 2.63], [0.55, 3.28, 12.7], [7.84, 8.6, 11.27], [9.59, 1.61, 12.67], [5.33, 11.8, 12.19], [5.2, 10.5, 7.64], [1.01, 2.37, 7.73], [9.69, 10.31, 8.04], [4.91, 14.33, 14.84], [13.7, 6.18, 6.03], [13.14, 1.2, 9.97], [3.95, 14.43, 7.46], [6.62, 3.76, 10.57], [9.2, 8.74, 0.88]]}}, "density": {"method": "The volume that VASP's r²SCAN+rVV10 gave after the learned potential's quench.", "known_error": "It was about 4% under the measured density in 32 chalcogenide glasses and films.", "g_per_cm3": 5.89}, "thermal_conductivity": {"method": "Calculated by the harmonic theory of Allen and Feldman, in r²SCAN+rVV10 without spin, by our plane-wave PAW DFT code. That relaxed the cell's atoms again at its volume, to 0.003 eV/Å, and found its force constants by perturbation theory, at 300 eV and Γ. They were interpolated to 4×4×4 wavevectors, with the long-ranged forces of the Born charges. A mode's diffusivity sums its couplings to the others by the heat flux, and we gave that sum's delta function a Gaussian's standard deviation of 0.27 meV, which is four spacings of the lower half of the modes. The modes have Bose–Einstein statistics, and the structure is frozen at every temperature. Anharmonicity, the long free paths of sound waves, any electrons' heat and a film's interfaces are left out.", "known_error": "It usually reads low, and it failed its check on changes. For about 35 chalcogenide glasses and films at room temperature, it gave a median of about 0.75 of the measured value, and 0.6 to 1.15 for eight in ten. Most bulk selenides read about 0.7, as did Ge₂Sb₂Te₅, the best-measured film, while one laboratory's films and two Te-rich glasses mostly read high. It followed the changes among bulk Ge–Ga–Se glasses, but among like tellurides it did worse than assuming none. Other temperatures are unchecked, and many such glasses soften or crystallise below 600 K.", "at_300_k_w_per_m_k": 0.171, "along_x_y_and_z_at_300_k_w_per_m_k": [0.178, 0.161, 0.174], "by_temperature_w_per_m_k": {"100 K": 0.158, "150 K": 0.166, "200 K": 0.169, "250 K": 0.171, "300 K": 0.171, "400 K": 0.172, "500 K": 0.172, "600 K": 0.173}}, "dielectric_response": {"method": "Perturbation theory in r²SCAN+rVV10 by our DFT code, on one shifted k-point, with the ions' part from the harmonic modes at Γ. One soft mode can dominate that part in a cell.", "known_error": "These weren't checked against measurements, and defect levels in a quenched cell's gap can inflate them. In 99 chalcogenide cells the electronic constant was a median 6% above that of a method in VASP, and the static one 9%. In this cell, the program warned that the k-points may be too few for this response.", "electronic_dielectric_constant": 22.7, "static_dielectric_constant": 58.8, "mean_born_charges_e": {"Sb": 3.64, "Te": -2.43}}, "notes_on_the_results": {"remarks": ["5 of the 6 melts showed Bragg peaks at first, and ended amorphous only when cooled again, faster.", "1 of the 6 melts ended with crystallites or stacked layers, and is left out."]}, "run_times": ["r²SCAN+rVV10 relaxation, perturbation theory with a field and Allen–Feldman sums in our DFT code (100 atoms): 3,405 s on 16 vCPUs (AMD EPYC)."]}